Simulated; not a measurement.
{"formula": "MnAl2TiO6", "space_group": "R3", "property": "phonon spectrum", "method": {"name": "harmonic phonons by finite displacements in r²SCAN+U", "program": "The DFT code for the forces and phonopy 4.13 for the interpolation, with our own scripts for the force constants and sums", "known_error": "In our tests of r²SCAN on magnetic insulators, mostly with a U, the highest optical frequency at Γ, without any longitudinal shift, was typically 1% from the measured one and at worst 35% (17 crystals), and the entropy, which lacks the spins' part, up to 22% too low (4)."}, "notes": ["The force constants are from frozen waves at 4 distinct wavevectors, on a superlattice that is at least 9 Å across.", "The LO–TO splitting is from Born charges and ε∞ found by perturbation theory with PBEsol+U, on the crystal as relaxed in PBEsol+U, with a U of 3.9 eV on Mn, so the longitudinal modes and the highest frequency are less sure than the rest.", "The optical frequencies at Γ are without the shift of the longitudinal modes.", "On a superlattice under 10 Å across the displacements may be off by 5% or more, since it has few of the long waves on which they rest.", "The sums over the modes are given whether or not the crystal survives to each temperature, and leave out anharmonicity, thermal expansion and the spins' part.", "An instability between the calculated wavevectors could be missed, as could a weak one to a uniform strain.", "The Debye temperature is that of a Debye spectrum with the same mean frequency, and can lie far from the usual one, which rests on the sound waves.", "The dispersion's lines are in the reciprocal axes of the conventional cell, and run from Γ up to the wave that doubles the primitive cell. A point with * is interpolated, which is least sure for the lowest branches, and can make a real mode imaginary. At ζ = 0 the longitudinal modes have their shift for that direction. On a superlattice under 10 Å across, a low mode with * can be off by half or more, as one was in our test of HfVGe.", "Wavevectors q are in the reciprocal axes of the conventional cell.", "The remaining notes are on the crystal's structure and ground state.", "In our tests on oxides of divalent Mn or Ni, the gap in r²SCAN with a U was mostly too narrow, by up to 1.8 eV.", "r²SCAN+U can choose the wrong magnetic order, or give one to a crystal that really has none."], "values": {"has_imaginary_modes": false, "highest_frequency_cm-1": 772, "optical_frequencies_at_gamma_cm-1": [172, 241, 241, 276, 314, 314, 324, 324, 373, 373, 384, 417, 417, 445, 454, 478, 478, 512, 512, 520, 568, 568, 568, 666, 666, 679, 719], "highest_longitudinal_frequency_at_gamma_cm-1": 772, "frequencies_at_zone_boundary_cm-1": {"q = (0, 1/2, 1)": [135, 158, 171, 194, 215, 260, 270, 287, 324, 326, 340, 344, 358, 384, 403, 432, 450, 454, 464, 493, 515, 544, 558, 597, 610, 635, 660, 698, 707, 740], "q = (1/2, 0, 1/2)": [138, 148, 159, 179, 206, 236, 268, 295, 314, 330, 362, 371, 382, 387, 402, 431, 435, 460, 475, 490, 502, 528, 538, 566, 592, 622, 679, 693, 728, 763], "q = (0, 0, 3/2)": [152, 152, 163, 172, 172, 244, 299, 299, 307, 340, 340, 355, 402, 402, 434, 437, 437, 469, 469, 489, 522, 522, 542, 591, 591, 634, 634, 683, 724, 759]}, "dispersion_cm-1": {"(ζ, 0, 0)": {"ζ = 0": [0, 0, 0, 172, 241, 246, 276, 314, 319, 324, 340, 373, 374, 384, 417, 433, 445, 454, 478, 495, 512, 520, 563, 568, 568, 665, 666, 679, 719, 772], "ζ = 3/4*": [124, 138, 174, 205, 214, 231, 266, 295, 312, 330, 346, 361, 376, 405, 414, 432, 445, 461, 477, 484, 519, 529, 549, 573, 605, 621, 664, 687, 720, 753], "ζ = 3/2": [135, 158, 171, 194, 215, 260, 270, 287, 324, 326, 340, 344, 358, 384, 403, 432, 450, 454, 464, 493, 515, 544, 558, 597, 610, 635, 660, 698, 707, 740]}, "(ζ, ζ, 0)": {"ζ = 0": [0, 0, 0, 172, 241, 246, 276, 314, 319, 324, 340, 373, 374, 384, 417, 433, 445, 454, 478, 495, 512, 520, 563, 568, 568, 665, 666, 679, 719, 772], "ζ = 1/3*": [139, 159, 168, 185, 207, 232, 269, 294, 317, 336, 353, 361, 377, 389, 412, 428, 436, 451, 473, 478, 512, 535, 553, 575, 587, 637, 670, 705, 721, 745], "ζ = 1/2": [135, 158, 171, 194, 215, 260, 270, 287, 324, 326, 340, 344, 358, 384, 403, 432, 450, 454, 464, 493, 515, 544, 558, 597, 610, 635, 660, 698, 707, 740]}, "(0, 0, ζ)": {"ζ = 0": [0, 0, 0, 182, 241, 241, 307, 314, 314, 324, 324, 373, 373, 417, 417, 426, 447, 478, 478, 489, 512, 512, 554, 568, 568, 666, 666, 669, 714, 744], "ζ = 3/4*": [87, 90, 145, 195, 212, 223, 284, 296, 314, 334, 345, 366, 397, 405, 430, 431, 445, 449, 490, 498, 506, 527, 544, 572, 572, 652, 657, 676, 719, 752], "ζ = 3/2": [152, 152, 163, 172, 172, 244, 299, 299, 307, 340, 340, 355, 402, 402, 434, 437, 437, 469, 469, 489, 522, 522, 542, 591, 591, 634, 634, 683, 724, 759]}}, "density_of_states": {"bin_width_cm-1": 40, "percent_of_modes": [0, 0, 1, 5, 7, 5, 5, 7, 8, 8, 8, 10, 6, 7, 6, 3, 4, 5, 5, 1]}, "mean_frequency_cm-1": 423, "mean_frequency_by_element_cm-1": {"Mn": 209, "Al": 398, "Ti": 332, "O": 482}, "debye_temperature_of_the_mean_frequency_K": 811, "widest_gap_cm-1": 9, "branch_groups": [{"branches": 29, "range_cm-1": [0, 730], "kinetic_energy_percent": {"O": 59, "Al": 20, "Mn": 10, "Ti": 10}}, {"branches": 1, "range_cm-1": [739, 772], "kinetic_energy_percent": {"O": 75, "Al": 16}}], "zero_point_energy_meV_per_atom": 78.6, "vibrational_free_energy_meV_per_atom": {"50 K": 79, "100 K": 78, "200 K": 73, "298 K": 62, "600 K": -7, "1000 K": -151}, "vibrational_entropy_J_per_K_mol_atoms": {"50 K": 0.3, "100 K": 2.1, "200 K": 8.0, "298 K": 14.1, "600 K": 28.4, "1000 K": 40.4}, "isochoric_heat_capacity_J_per_K_mol_atoms": {"50 K": 1.0, "100 K": 4.8, "200 K": 12.8, "298 K": 17.6, "600 K": 22.7, "1000 K": 24.1}, "isochoric_specific_heat_at_298_K_J_per_g_K": 0.696, "mean_on_site_force_constant_N_per_m": {"Mn": 178, "Al": 284, "Ti": 390, "O": 242}, "rms_displacement_along_one_axis_at_298_K_Å": {"Mn": 0.071, "Al": 0.061, "Ti": 0.058, "O": 0.066}, "rms_displacement_along_one_axis_at_0_K_Å": {"Mn": 0.042, "Al": 0.043, "Ti": 0.037, "O": 0.051}, "rms_displacement_by_axis_at_298_K_Å": {"Mn": {"c": 0.082, "perpendicular to c": 0.065}, "Al": {"c": 0.063, "perpendicular to c": 0.06}, "Ti": {"c": 0.059, "perpendicular to c": 0.057}, "O": {"c": 0.069, "perpendicular to c": 0.065}}}, "structure": {"cell": {"a": 4.983, "c": 13.307}, "sites": [["Mn", "3a", 0, 0, 0], ["Al", "3a", 0, 0, 0.2199], ["Al", "3a", 0, 0, 0.7206], ["Ti", "3a", 0, 0, 0.514], ["O", "9b", 0.0294, 0.3421, 0.7936], ["O", "9b", 0.0717, 0.718, 0.2882]], "relaxed_in": "r²SCAN+U (U = 1.7 eV on Mn and 1.4 eV on Ti)", "starting_structure": "a calculated one from the Alexandria database"}, "ground_state": {"method": "r²SCAN+U", "program": "dft", "energy_above_hull_meV_per_atom": 60, "magnetic_order": "antiferromagnetic"}, "notes_on_the_results": {"notes": ["The zone's boundary is listed only where a wave doubles the cell. The softest mode there has 76% of its kinetic energy on Mn, and moves the atoms mostly along c. Mn moves furthest.", "The forces are those of its calculated antiferromagnetic order at 0 K."]}, "run_times": {"this_property": ["r²SCAN+U single point, 93 runs (spin-polarised): from 16 s (20 atoms, 144 k-points) to 2.9 min (40 atoms, 72 k-points) on 16 vCPUs, summing to 67 min.", "PBEsol+U single point (20 atoms, 49 k-points, spin-polarised): 9 s on 4 vCPUs (AMD EPYC).", "PBEsol+U single point (20 atoms, 242 k-points, spin-polarised): 12 s on 16 vCPUs (AMD EPYC).", "PBEsol+U relaxation (20 atoms, 49 k-points, spin-polarised, 7 steps): 8 s on 16 vCPUs (AMD EPYC).", "PBEsol+U single point with band energies, 2 runs (20 atoms, 242 k-points, spin-polarised): 19 s (bands at 69 k-points) and 19 s (bands at 38 k-points) on 16 vCPUs (AMD EPYC).", "PBEsol+U DFPT permittivity and Born charges with their ground state (20 atoms, 98 k-points, further k-points of its own for the field's response, spin-polarised): 32 s on 16 vCPUs (AMD EPYC).", "phonopy, phonon spectrum and thermal properties from given force constants (10 atoms): 5 s on 4 vCPUs (AMD EPYC).", "phonopy, phonon density of states from given force constants (10 atoms): 3 s on 4 vCPUs (AMD EPYC).", "phonopy, phonon dispersion from given force constants (10 atoms): 2 s on 4 vCPUs (AMD EPYC).", "Together these used 18 vCPU-hours."]}}